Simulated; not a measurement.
{"formula": "Ca", "space_group": "Fm-3m", "property": "the elastic constants, and the bulk, shear and Young's moduli, in a hybrid", "method": {"name": "small strains in a hybrid, starting from the crystal as relaxed in r²SCANh", "program": "dft", "run_in": "r²SCANh", "as_run": ["The DFT code strained the relaxed crystal in r²SCANh. Its stresses are corrected for a coarse k-mesh by runs of r²SCAN. r²SCAN has next to no gap there, so that correction is rough. With unscreened exchange a metal's shear constants may be further off."], "in_general": "The crystal is strained slightly along each independent direction, in the hybrid that relaxed it and its own magnetic order. Each cell's atoms are relaxed on a coarse k-mesh, and r²SCAN's change of stress on a fine one corrects for that, except in a magnetic or correlated insulator, or where a strain nearly closes r²SCAN's gap. The moduli are Hill's means at 0 K. The DFT code relaxes the crystal and each strained cell's atoms, and gives the stresses. Our own scripts combine them and fit the constants."}, "caution": "Some of these results are doubtful; see the notes after them.", "structure": {"cell": {"a": 5.589}, "sites": [["Ca", "4a", 0, 0, 0]], "relaxed_in": "r²SCANh", "starting_structure": "a measured one from the Crystallography Open Database"}, "values": {"bulk_modulus_in_GPa": 18, "shear_modulus_in_GPa": 10, "Young's_modulus_in_GPa": 26}, "notes_on_the_results": {"notes": ["The DFT code strained the relaxed crystal in r²SCANh. Its stresses are corrected for a coarse k-mesh by runs of r²SCAN. r²SCAN has next to no gap there, so that correction is rough. With unscreened exchange a metal's shear constants may be further off.", "Elastic constants in GPa (atoms relaxed under strains of about 2%): C₁₁ = 23.3, C₁₂ = 14.8, C₄₄ = 18.0.", "A polycrystal, by Hill's mean: bulk modulus 17.6 GPa, shear modulus 10.1 GPa, Young's modulus 25.5 GPa, Poisson's ratio 0.26. The crystal is so anisotropic that the mean is only a rough guide, since Reuss's and Voigt's bounds put the shear modulus between 7.8 and 12.5 GPa.", "With 1,331 k-points on the coarse mesh in place of 1,024, the bulk and shear moduli are 17.5 and 9.5 GPa, and single strains' stiffnesses move by up to 7%.", "Held at the hybrid's lattice and not its own, and with its atoms relaxed, r²SCAN gives a bulk modulus of 17.1 GPa and a shear modulus of 8.9 GPa."], "on_the_method": {"caveats": ["With 1,331 k-points on the coarse mesh in place of 1,024, the bulk and shear moduli are 17.5 and 9.5 GPa, and single strains' stiffnesses move by up to 7%."]}}, "run_times": {"this_calculation": ["r²SCAN relaxation in a fixed cell for the elastic constants (1 atom, 21×21×21 k-mesh, 1 step): 3 s on 4 vCPUs (AMD EPYC).", "r²SCAN relaxation in a fixed cell for the elastic constants, 2 runs (1 atom, 21×21×21 k-mesh, 1 step): 5 to 8 s each on 16 vCPUs.", "r²SCANh relaxation in a fixed cell for the elastic constants, 2 runs (1 atom, 1,024 k-points, 1 step): 57 s to 1.7 min each on 16 vCPUs.", "r²SCAN single point for the elastic constants, 6 runs (1 atom): from 1 s (1,024 k-points) to 7 s (21×21×21 k-mesh) on 4 vCPUs, summing to 20 s.", "r²SCANh single point for the elastic constants, 2 runs (1 atom, 11×11×11 k-mesh): 17 to 18 s each on 16 vCPUs (AMD EPYC).", "Together these used 56 vCPU-minutes."]}}